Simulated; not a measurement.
{"formula": "Rb2Cd3O4", "space_group": "C2/c", "property": "spin–orbit splittings at the band edges", "method": {"name": "r²SCAN with spin–orbit coupling", "program": "dft", "known_error": "In our tests on 11 semiconductors with no atom heavier than tellurium, r²SCAN's split-off energies were typically 5% under the measured ones (in Carrier and Wei, arXiv:cond-mat/0403409), while its gaps are usually too narrow, and its spin splittings have had only one test against measurement (Sakano et al., arXiv:1205.3005)."}, "notes": ["The bands, and so the gap, were made self-consistent with spin–orbit coupling, with no atom moved.", "The crystal has an inversion, which with time reversal keeps every level twofold, so no band's spins are split.", "The remaining notes are on the crystal's structure and ground state.", "The gap of an oxide of Zn, Cd, In or tetravalent Sn in r²SCAN is often half the real one."], "values": {"r²SCAN_gap_without_the_coupling_eV": 1.17, "r²SCAN_gap_with_the_coupling_eV": 1.17, "valence_top_at": "Γ", "conduction_bottom_at": "Γ", "valence_spin_splitting_meV": 0, "valence_spin_splitting_coefficient_α_eV_Å": 0, "conduction_spin_splitting_meV": 0, "conduction_spin_splitting_coefficient_α_eV_Å": 0}, "structure": {"cell": {"a": 15.849, "b": 6.902, "c": 6.406, "beta": 104.84}, "sites": [["Rb", "8f", 0.1175, 0.11, 0.4751], ["Cd", "4e", 0, 0.5264, 0.25], ["Cd", "8f", 0.1867, 0.3852, 0.0818], ["O", "8f", 0.0504, 0.3049, 0.0497], ["O", "8f", 0.2283, 0.3634, 0.7792]], "relaxed_in": "r²SCAN", "starting_structure": "a guess, made by putting other elements into another crystal's structure, and relaxing or resizing it with learned potentials"}, "ground_state": {"method": "r²SCAN", "program": "dft", "energy_above_hull_meV_per_atom": 4, "magnetic_order": "none"}, "notes_on_the_results": {"notes": ["Without the coupling, the valence edge at Γ has three levels within 118 meV. With it, the second pair of levels there lies 45 meV lower than the first, and the third 120 meV lower. The closest fit to one threefold level has a split-off energy of 22 meV. That doesn't count as a value, since unrelated levels can fit so small an energy by chance.", "Without the coupling, the conduction edge isn't a threefold level that lies clear of the other bands, so it gets no split-off energy."]}, "run_times": {"this_property": ["r²SCAN+SOC single point with band energies (18 atoms, 32 k-points, with a search for the band edges over many further k-points): 36 s on 16 vCPUs (Intel Xeon)."]}}